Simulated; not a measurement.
{"formula": "In3AlSb4", "space_group": "P-43m", "property": "point defect", "of": {"defect": "Sb on In's site"}, "method": {"name": "HSE06 supercell at one k-point, with the atoms held where r²SCAN+rVV10 left them after a search in PBEsol, and corrected for its size", "program": "VASP 6.6.1, with our DFT code for the band gap and the permittivities, and pydefect 0.10.1 for the correction", "known_error": "This sort of defect wasn't checked systematically, but donors' levels deeper than 0.1 eV were 0.3 eV from measured ones on average, and anion vacancies' 0.5 eV."}, "notes": ["Charges from +2 to 0 were calculated, in a supercell of 48 atoms whose images lie 11.1 Å apart. There, at one mean-value k-point, away from Γ, VASP relaxed seven defect structures with PBEsol, and then, with r²SCAN+rVV10, the best at each charge that the defect held. A relaxation stops, often at its first step in the second functional, once it is predicted to gain under 4 meV more in the first or 8 meV in the second, and that gain is counted. One that runs out of steps may have up to 50 meV left. The size correction (after Kumagai and Oba) uses a static permittivity of 15.2.", "Only the nearest neighbours are listed, so longer bonds may be left out.", "The remaining notes are on the crystal's structure and ground state.", "Without spin–orbit coupling, a narrow gap in r²SCAN+rVV10 of a compound of Sb, Te, Hg or Tl can be too wide as well as too narrow.", "With spin–orbit coupling a gap in r²SCAN+rVV10 is usually too narrow, so it needn't be nearer the real one than the gap without."], "caution": "Some of these results are doubtful; see the notes after them.", "values": {"host_band_gap_eV": 0.84, "stable_charges": [2, 1, 0], "further_charges_may_be_stable": true, "transition_levels": [{"charges": "+2/+1", "above_valence_band_eV": 0.43, "below_conduction_band_eV": 0.4}, {"charges": "+1/0", "above_valence_band_eV": 0.75, "below_conduction_band_eV": 0.09}]}, "structure": {"cell": {"a": 6.427}, "sites": [["In", "3c", 0, 0.5, 0.5], ["Al", "1a", 0, 0, 0], ["Sb", "4e", 0.2415, 0.2415, 0.2415]], "relaxed_in": "r²SCAN+rVV10", "starting_structure": "an ordered model of a disordered alloy, made by putting other elements into a structure from the Materials Project or the Crystallography Open Database and relaxing it with the learned potential PET-OMat"}, "ground_state": {"method": "r²SCAN+rVV10", "program": "our DFT code", "energy_above_hull_meV_per_atom": 6, "magnetic_order": "none"}, "notes_on_the_results": {"notes": ["VASP then ran HSE06 on three of the defect's structures and on the perfect cell, with the atoms held. Those are the states that were stable in r²SCAN or might become so, and the hybrid hasn't tested any other charge. The valence-band top is the perfect cell's highest level, moved by r²SCAN's step from its k-point to the true top, and the gap of 0.8 eV is HSE06's by our DFT code. These values leave out spin–orbit coupling, which narrows the ground state's gap by 0.21 eV.", "As the Fermi level rises through the gap, the defect's charge goes from +2 to +1, then 0. (+2/+1) lies 0.43 eV above the valence-band top and 0.40 eV below the conduction-band bottom. (+1/0) lies 0.75 eV above the valence-band top and 0.09 eV below the conduction-band bottom. No negative state was found to be stable in the gap.", "Counting from the valence-band top, the study from r²SCAN+rVV10's energies, in the same gap, has (+2/+1) at 0.30 eV; (+1/0) at 0.65 eV.", "At a charge of +2, it has 4 Sb at 2.85 Å, where In had 4 Sb at 2.82 Å. At a charge of +1, with one unpaired electron and 77% of the atoms' spin on five Sb, it has 4 Sb at 2.91 Å, where In had 4 Sb at 2.82 Å. At a charge of 0, it has 4 Sb at 2.95 Å, where In had 4 Sb at 2.82 Å.", "No run was made at a negative charge, since the search stops where PBEsol shows no level of the defect's own for more electrons, so such a state isn't ruled out.", "The remaining notes are on the crystal's structure and ground state.", "Another structure of this formula, one built by analogy with a form of In₃GaSb₄, in space group I-42m, lies 5 meV per atom below the crystal."]}, "run_times": {"this_property": ["Our DFT code, r²SCAN single point, 2 runs (8 atoms): 11 s (32 k-points) and 18 s (128 k-points) on 4 vCPUs (Intel Xeon).", "Our DFT code, r²SCAN single point with band energies, 3 runs (8 atoms, 5×5×5 k-mesh): from 14 s (bands at 4 k-points) to 20 s (bands at 36 k-points) on 4 vCPUs (Intel Xeon), summing to 49 s.", "Our DFT code, HSE06 single point with band energies (8 atoms, 54 k-points, bands at 2 k-points): 29 s on 16 vCPUs (AMD EPYC).", "Our DFT code, r²SCAN DFPT Γ-point phonons, permittivity and Born charges with their ground state (8 atoms, 128 k-points, 128-point k-mesh for the density and further k-points of its own for the field's response): 39 s on 16 vCPUs (AMD EPYC).", "pydefect, finite-size charge corrections, 7 runs: 2 to 3 s each on 4 vCPUs (Intel Xeon), summing to 15 s.", "Its runs, timed or not, include those on the perfect crystal, and the semilocal search for the defect's structures."]}}